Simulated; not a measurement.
{"formula": "LiEuSb", "space_group": "Pnma", "property": "electric field gradients and quadrupole couplings", "method": {"name": "r²SCAN+rVV10", "program": "dft", "known_error": "In our tests on 74 crystals, none a known magnet or with a U, 83 quadrupole couplings lay typically 10% from the measured ones, but small ones can be far off, and in four salts with nearly degenerate d orbitals Fe's Mössbauer splittings were mostly 1.6 to 3 times too large."}, "notes": ["The gradients are for atoms at rest. Vzz is the tensor's principal value of largest size. A coupling is the size of eQVzz/h, for the isotope's tabulated quadrupole moment Q (Stone, IAEA, INDC(NDS)-0833, 2021).", "Spin–orbit coupling is left out, which can move the gradients at and beside Eu and Sb. In our tests it moved some heavy elements' by next to nothing, and Bi's in Bi₂Se₃ by over half.", "We haven't compared a gradient at Eu with measurement, so the known error doesn't cover it.", "The gradients are those of the magnetic state, whose order, uneven filling of the orbitals or slight distortion can give a site a gradient or an asymmetry that the structure's symmetry forbids. Where it makes a site's atoms differ, the largest is given. An NQR line leaves out the hyperfine field of that order, which would split it.", "The remaining notes are on the crystal's structure and ground state.", "r²SCAN can make the volume of a compound of divalent Eu 5% too small."], "caution": "Some of these results are doubtful; see the notes after them.", "values": {"sites": {"Li": {"Vzz_1e21_V_per_m2": 0.05, "asymmetry": 0.32, "isotope": "7Li", "quadrupole_coupling_size_MHz": 0.046, "highest_NQR_line_MHz": 0.023}, "Eu": {"Vzz_1e21_V_per_m2": 3.64, "asymmetry": 0.45, "isotope": "151Eu", "quadrupole_coupling_size_MHz": 79.5, "highest_NQR_line_MHz": 23.0}, "Sb": {"Vzz_1e21_V_per_m2": 4.64, "asymmetry": 0.52, "Vzz_axis": "at 60° to its shortest bond (to Li)", "isotope": "121Sb", "quadrupole_coupling_size_MHz": 60.9, "highest_NQR_line_MHz": 17.4}}}, "structure": {"cell": {"a": 7.79, "b": 4.749, "c": 8.296}, "sites": [["Li", "4c", 0.164, 0.25, 0.0772], ["Eu", "4c", 0.0034, 0.25, 0.7118], ["Sb", "4c", 0.2737, 0.25, 0.4078]], "relaxed_in": "r²SCAN+rVV10", "starting_structure": "a calculated one from the Materials Project"}, "ground_state": {"method": "r²SCAN+rVV10", "program": "dft", "energy_above_hull_meV_per_atom": 0, "magnetic_order": "ferromagnetic"}, "notes_on_the_results": {"notes": ["By Löwdin's projections, Sb's p orbital along the axis of Vzz holds 1.38 electrons, and the two across it 1.40 each on average. These counts move charge from anions to cations, so they compare only between sites with like neighbours, and to about 0.03 electron. In our tests an imbalance of under 0.2 electron followed the gradient poorly.", "At Li and Eu, a coarser mesh of k-points may change the gradient by up to a quarter, or by 0.04 × 10²¹ V/m² where it is small.", "The remaining notes are on the crystal's structure and ground state.", "r²SCAN puts europium's filled 4f states too high, which often closes a gap, and then makes its magnetic order unreliable. In that functional the crystal's electrons nearly fill whole bands, so the real one may well be a semiconductor.", "Spin–orbit coupling takes the ground state's density of states at the Fermi level from 0.15 to 0.70 per eV per atom. So large a change may come from a sharp peak, and is then unreliable.", "r²SCAN+rVV10 can choose the wrong magnetic order in a metal."]}, "run_times": {"this_property": ["r²SCAN+rVV10 single point with electric field gradients, 2 runs (12 atoms, spin-polarised): 50 s (300 k-points) and 84 s (600 k-points) on 16 vCPUs (AMD EPYC).", "r²SCAN+rVV10 single point (12 atoms, 512 k-points, spin-polarised): 96 s on 16 vCPUs (AMD EPYC).", "Together these used 61 vCPU-minutes."]}}